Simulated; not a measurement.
{"subject": "Diffusion of Nb in place of Si, with one Si vacancy, along the (114)[1-10] symmetric tilt boundary of MoSi2 (C11b)", "series": ["Vacancies, alone or with a guest, diffusing along the (114)[1-10] symmetric tilt boundary of MoSi2 (C11b), in which the moving element changes", "Diffusion of Nb in place of Si, with one Si vacancy, along grain boundaries of MoSi2 (C11b), in which the boundary changes"], "method": "Plane-wave PAW r²SCAN, at a cutoff of 450 eV, with no spin–orbit coupling, zero-point energy, tunnelling or entropy. The periodic cell has 144 sites and one defect, 9.1 Å from its images. Its size is fixed, as are the atoms at its second boundary, 12.0 Å away. The perfect crystal's cell has 81 sites, and meshes that are about as dense. The perfect crystal's lowest form was also relaxed in r²SCAN in a cell of 432 sites. That changes its lowest energy by -0.36 eV in r²SCAN, -0.30 eV in PBEsol and -0.31 eV in RPBE, and the segregation energies count from there. The perfect crystal's barriers are still the smaller cell's. A learned potential proposed the defect's forms and the hops between them, some of several atoms at once, within about 4.5 Å of the boundary. An optimiser of ours then relaxed on r²SCAN's forces the forms that might be lowest, and the forms and saddles of the lowest routes, aiming at 0.03 eV/Å, on 4 k-points and with a Gaussian smearing of 0.25 eV. Those runs had no spin. It passed by those of the host's hops that the potential, corrected by the case's DFT results, put about 0.3 eV or more under their route's top. For some lesser hop it found only a path that stays under the route's top, and no saddle. Hops in which atoms pass from site to site in a ring round the cell, or that take an antisite about half its width from the rest of the defect, were left out. Each relaxed hop was traced from end to end, in steps that move no atom by more than about 1 Å, so a short one may have no points but its ends and its top. No frequencies were calculated. Each energy is a single point on 29 k-points, with a search for lower electronic states, extrapolated from a smearing of 0.15 eV. There the program solves a few k-points and interpolates to the rest, and the search's trials take a coarser mesh. The other methods are such single points on r²SCAN's deciding structures, on 29 k-points, scaled to their own volume of MoSi2: PBEsol (300 eV, lengths × 0.9978) and RPBE (300 eV, lengths × 1.0101). Lengths, charges and moments are r²SCAN's. A route is a chain of hops that carries Nb on without end, at least partly along the named direction, and its migration barrier is its highest point over that defect's lowest form. A guest and its vacancy or extra atom travel together, within about half the cell's width, so routes on which they part are left out. Of the host's atoms only Si was sent from site to site, so forms and routes with antisites weren't sought, though any that turned up count. They could raise or lower the barrier. Each migration barrier counts from the lowest state in its own cell, so where the boundary binds the mover it can have a higher one than the crystal and still carry more.", "known_errors": "In random cases without a gap, a second search, twice as hard and on another potential, changed the easiest direction's value by 0.03 eV on average (2% of the mean value), and by over 0.1 eV in 4 of 32, and the other direction's by 0.02 eV on average (1% of the mean value), and by over 0.1 eV in 3 of 32. In tests, mostly of metals' grain boundaries, a new search in a cell of about twice the area changed the easiest direction's value by 0.15 eV on average (8% of the mean value), and by over 0.1 eV in 7 of 12, and the other direction's by 0.13 eV on average (6% of the mean value), and by over 0.1 eV in 3 of 11. One ordered boundary or interface at 0 K isn't a real one, which is more disordered and has many routes. In MoSi2 and WSi2 a defect's energy can converge slowly with the cell's size. So a weak binding's sign may differ at a lower coverage. ", "lab_check": "Too few measurements could be compared to pass or fail our migration barriers in conducting compounds. The mean error of r²SCAN was 1.56 eV for 3 loosely measured activation energies of guests in films of TiN (205% of their size, with all of ours too high). Such measurements disagree widely, and a film may have open gaps between its grains.", "clean_boundary": {"method": "r²SCAN", "crystal": "C11b", "disorientation_deg": 81.73, "energy_J_m2": 1.927, "excess_volume_A": 0.18, "work_of_separation_J_m2": 3.55, "roomiest_hole_radius_A": 2.0, "roomiest_hole_radius_in_the_bulk_A": 1.73, "repeat_in_coincidence_cells": 1, "found_by": "A search of 1,201 trials on interatomic potentials, ranked by the learned PET-MAD, varied the grains' slide, the boundary's number of atoms and its repeat, at the crystal's composition. r²SCAN relaxed the lowest candidates, and this is the lowest of those that ended soundly, or the simplest that ties with it."}, "in_the_perfect_crystal": [{"defect": "Nb in place of Si, with one Si vacancy", "searched": {"PET-MAD": {"starts": 42, "forms": 11, "paths": 23}, "r²SCAN": {"forms": 2, "paths": 2}}, "forms": [{"form": "A", "Nb": {"neighbours_A": {"Mo": [2.5, 2.56, 2.84, 2.84], "Si": [2.63, 2.63, 2.74, 2.74, 2.89, 3.03]}, "next_atom_beyond_those_A": 3.29, "Voronoi_volume_A3": 16.5, "from_the_nearest_Si_site_A": 0.7, "Bader_charge_e": 1.02}, "emptiest_Si_site_before_it_was_emptied": {"neighbours_A": {"Si": [2.58, 2.63, 2.63, 2.63, 2.63, 3.2, 3.2, 3.2, 3.2], "Mo": [2.6, 2.6, 2.6, 2.6, 2.62]}, "next_atom_beyond_those_A": 4.11, "Voronoi_volume_A3": 13.4}, "nearest_atom_to_that_site_now_A": 1.93, "Nb_to_that_A": 1.93, "over_the_lowest_form_eV": {"r²SCAN": 0.0}}, {"form": "B", "Nb": {"neighbours_A": {"Mo": [2.63, 2.65, 2.65, 2.7, 2.7], "Si": [2.65, 2.65, 2.66, 2.71, 2.71, 3.18, 3.18, 3.31]}, "next_atom_beyond_those_A": 4.05, "Voronoi_volume_A3": 14.4, "from_the_nearest_Si_site_A": 0.08, "Bader_charge_e": 0.92}, "emptiest_Si_site_before_it_was_emptied": {"neighbours_A": {"Si": [2.58, 2.63, 2.63, 2.63, 2.63, 3.2, 3.2, 3.2, 3.2], "Mo": [2.6, 2.6, 2.6, 2.6, 2.62]}, "next_atom_beyond_those_A": 4.11, "Voronoi_volume_A3": 13.4}, "nearest_atom_to_that_site_now_A": 2.48, "Nb_to_that_A": 3.14, "over_the_lowest_form_eV": {"r²SCAN": 1.13}}], "main_hops": [{"hop": 1, "between_forms": ["A", "A"], "atoms_that_move_A": [["Nb", 1.24]], "Nb_at_the_top": {"neighbours_A": {"Mo": [2.48, 2.48], "Si": [2.64, 2.64, 2.64, 2.64]}, "next_atom_beyond_those_A": 3.19, "Voronoi_volume_A3": 17.0, "Bader_charge_e": 1.03}, "top_over_its_two_ends_eV": {"r²SCAN": [0.35, 0.35]}, "top_over_the_lowest_form_eV": {"r²SCAN": 0.35}}, {"hop": 2, "between_forms": ["A", "B"], "atoms_that_move_A": [["Si", 2.46]], "Si_at_the_top": {"neighbours_A": {"Mo": [2.38, 2.49, 2.69], "Si": [2.39, 2.5, 2.95], "Nb": [2.7]}, "next_atom_beyond_those_A": 3.04, "Voronoi_volume_A3": 16.2, "Bader_charge_e": -0.08}, "top_over_its_two_ends_eV": {"r²SCAN": [1.38, 0.25]}, "top_over_the_lowest_form_eV": {"r²SCAN": 1.38}}], "lowest_route_in_any_direction": {"hops_in_a_repeat": 10, "repeat_A": 4.53, "highest_hop": 2, "migration_barrier_eV": {"r²SCAN": 1.38, "PBEsol": 1.38, "RPBE": 1.29}}}], "at_the_boundary": [{"defect": "Nb in place of Si, with one Si vacancy", "searched": {"PET-MAD": {"starts": 292, "forms": 294, "paths": 436}, "r²SCAN": {"forms": 24, "paths": 17, "further_tops_looked_at": 16}}, "forms": [{"form": "A", "Nb": {"height_A": 0.47, "neighbours_A": {"Mo": [2.69, 2.86, 2.86, 3.03, 3.04, 3.11, 3.12], "Si": [2.71, 2.73, 3.06, 3.09, 3.09, 3.1, 3.33, 3.35, 3.47, 3.48]}, "next_atom_beyond_those_A": 3.84, "Voronoi_volume_A3": 17.5, "from_the_nearest_Si_site_A": 0.75, "Bader_charge_e": 0.98}, "emptiest_Si_site_before_it_was_emptied": {"height_A": 0.24, "neighbours_A": {"Si": [2.28, 2.34, 2.5, 2.51, 2.7], "Mo": [2.46, 2.52, 2.66]}, "next_atom_beyond_those_A": 2.99, "Voronoi_volume_A3": 13.2}, "nearest_atom_to_that_site_now_A": 1.59, "Nb_to_that_A": 1.65, "host_atoms_well_off_their_sites": 2, "over_the_lowest_form_eV": {"r²SCAN": 0.0}}, {"form": "B", "Nb": {"height_A": 0.45, "neighbours_A": {"Si": [2.68, 2.71, 3.04, 3.12, 3.13, 3.15, 3.29], "Mo": [2.84, 2.87, 2.9, 2.93, 3.07, 3.1, 3.14]}, "next_atom_beyond_those_A": 3.38, "Voronoi_volume_A3": 18.0, "from_the_nearest_Si_site_A": 0.83, "Bader_charge_e": 0.97}, "emptiest_Si_site_before_it_was_emptied": {"height_A": 0.24, "neighbours_A": {"Si": [2.28, 2.34, 2.5, 2.51, 2.7], "Mo": [2.46, 2.52, 2.66]}, "next_atom_beyond_those_A": 2.99, "Voronoi_volume_A3": 13.2}, "nearest_atom_to_that_site_now_A": 1.56, "Nb_to_that_A": 1.56, "over_the_lowest_form_eV": {"r²SCAN": 0.04}}, {"form": "C", "Nb": {"height_A": 0.8, "neighbours_A": {"Si": [2.5, 2.66, 2.72, 2.75, 3.07, 3.08], "Mo": [2.65, 2.77, 2.85, 3.17]}, "next_atom_beyond_those_A": 3.23, "Voronoi_volume_A3": 17.1, "from_the_nearest_Si_site_A": 0.73, "Bader_charge_e": 0.93}, "emptiest_Si_site_before_it_was_emptied": {"height_A": 1.65, "neighbours_A": {"Si": [2.39, 2.54, 2.59, 2.62, 2.7, 2.82, 3.11, 3.15], "Mo": [2.54, 2.55, 2.55, 2.77]}, "next_atom_beyond_those_A": 3.59, "Voronoi_volume_A3": 13.4}, "nearest_atom_to_that_site_now_A": 2.03, "Nb_to_that_A": 2.29, "over_the_lowest_form_eV": {"r²SCAN": 1.57}}, {"form": "D", "Nb": {"height_A": 1.7, "neighbours_A": {"Si": [2.5, 2.51, 2.58, 2.68, 2.8, 2.92], "Mo": [2.62, 2.66, 2.73, 2.78]}, "next_atom_beyond_those_A": 3.19, "Voronoi_volume_A3": 14.5, "from_the_nearest_Si_site_A": 0.34, "Bader_charge_e": 0.83}, "emptiest_Si_site_before_it_was_emptied": {"height_A": 0.24, "neighbours_A": {"Si": [2.28, 2.34, 2.5, 2.51, 2.7], "Mo": [2.46, 2.52, 2.66]}, "next_atom_beyond_those_A": 2.99, "Voronoi_volume_A3": 13.2}, "nearest_atom_to_that_site_now_A": 1.51, "Nb_to_that_A": 3.92, "host_atoms_well_off_their_sites": 2, "over_the_lowest_form_eV": {"r²SCAN": 2.27}}, {"form": "E", "Nb": {"height_A": 1.84, "neighbours_A": {"Mo": [2.52, 2.74, 2.96], "Si": [2.53, 2.6, 2.61, 2.69, 2.7, 2.94]}, "next_atom_beyond_those_A": 3.22, "Voronoi_volume_A3": 15.9, "from_the_nearest_Si_site_A": 0.83, "Bader_charge_e": 0.89}, "emptiest_Si_site_before_it_was_emptied": {"height_A": 2.56, "neighbours_A": {"Si": [2.51, 2.57, 2.59, 2.62, 2.63], "Mo": [2.57, 2.58, 2.62, 2.62, 2.67]}, "next_atom_beyond_those_A": 3.16, "Voronoi_volume_A3": 13.2}, "nearest_atom_to_that_site_now_A": 1.79, "Nb_to_that_A": 1.79, "host_atoms_well_off_their_sites": 3, "over_the_lowest_form_eV": {"r²SCAN": 2.39}}, {"form": "F", "Nb": {"height_A": 1.88, "neighbours_A": {"Si": [2.44, 2.56, 2.58, 2.63, 2.7, 3.03], "Mo": [2.54, 2.74, 2.91]}, "next_atom_beyond_those_A": 3.25, "Voronoi_volume_A3": 16.0, "from_the_nearest_Si_site_A": 0.79, "Bader_charge_e": 0.87}, "emptiest_Si_site_before_it_was_emptied": {"height_A": 2.56, "neighbours_A": {"Si": [2.51, 2.57, 2.59, 2.62, 2.63], "Mo": [2.57, 2.58, 2.62, 2.62, 2.67]}, "next_atom_beyond_those_A": 3.16, "Voronoi_volume_A3": 13.2}, "nearest_atom_to_that_site_now_A": 1.83, "Nb_to_that_A": 1.83, "over_the_lowest_form_eV": {"r²SCAN": 2.56}}, {"form": "G", "Nb": {"height_A": 1.86, "neighbours_A": {"Mo": [2.66, 2.67, 2.68, 2.75, 2.79], "Si": [2.67, 2.7, 2.79, 2.81, 2.85]}, "next_atom_beyond_those_A": 3.14, "Voronoi_volume_A3": 15.4, "from_the_nearest_Si_site_A": 0.21, "Bader_charge_e": 0.96}, "emptiest_Si_site_before_it_was_emptied": {"height_A": 0.24, "neighbours_A": {"Si": [2.28, 2.34, 2.5, 2.51, 2.7], "Mo": [2.46, 2.52, 2.66]}, "next_atom_beyond_those_A": 2.99, "Voronoi_volume_A3": 13.2}, "nearest_atom_to_that_site_now_A": 2.04, "Nb_to_that_A": 4.22, "over_the_lowest_form_eV": {"r²SCAN": 2.82}}, {"form": "H", "Nb": {"height_A": 1.94, "neighbours_A": {"Mo": [2.57, 2.61, 2.63, 2.76, 2.76], "Si": [2.72, 2.74, 2.75, 2.78, 2.89, 3.05, 3.13, 3.23, 3.28]}, "next_atom_beyond_those_A": 3.95, "Voronoi_volume_A3": 14.8, "from_the_nearest_Si_site_A": 0.06, "Bader_charge_e": 0.94}, "emptiest_Si_site_before_it_was_emptied": {"height_A": 0.24, "neighbours_A": {"Si": [2.28, 2.34, 2.5, 2.51, 2.7], "Mo": [2.46, 2.52, 2.66]}, "next_atom_beyond_those_A": 2.99, "Voronoi_volume_A3": 13.2}, "nearest_atom_to_that_site_now_A": 1.93, "Nb_to_that_A": 3.53, "over_the_lowest_form_eV": {"r²SCAN": 2.91}}, {"form": "I", "Nb": {"height_A": 0.2, "neighbours_A": {"Si": [2.34, 2.53, 2.54, 2.62, 2.62], "Mo": [2.59, 2.8, 2.84, 2.94]}, "next_atom_beyond_those_A": 3.17, "Voronoi_volume_A3": 15.1, "from_the_nearest_Si_site_A": 0.32, "Bader_charge_e": 0.69}, "emptiest_Si_site_before_it_was_emptied": {"height_A": 1.99, "neighbours_A": {"Mo": [2.52, 2.56, 2.59, 2.71, 2.72], "Si": [2.67, 2.68, 2.68, 2.68, 2.94]}, "next_atom_beyond_those_A": 3.19, "Voronoi_volume_A3": 14.4}, "nearest_atom_to_that_site_now_A": 2.47, "Nb_to_that_A": 3.43, "over_the_lowest_form_eV": {"r²SCAN": 4.14}}, {"form": "J", "Nb": {"height_A": 1.83, "neighbours_A": {"Mo": [2.63, 2.63, 2.68, 2.72, 2.82], "Si": [2.7, 2.71, 2.74, 2.83, 2.84, 3.19, 3.3, 3.35, 3.37, 3.38]}, "next_atom_beyond_those_A": 4.03, "Voronoi_volume_A3": 15.4, "from_the_nearest_Si_site_A": 0.22, "Bader_charge_e": 0.96}, "emptiest_Si_site_before_it_was_emptied": {"height_A": 3.01, "neighbours_A": {"Mo": [2.57, 2.6, 2.61, 2.63, 2.68], "Si": [2.57, 2.63, 2.63, 2.63, 2.64, 3.11, 3.15, 3.18, 3.2]}, "next_atom_beyond_those_A": 4.08, "Voronoi_volume_A3": 13.4}, "nearest_atom_to_that_site_now_A": 2.29, "Nb_to_that_A": 4.88, "over_the_lowest_form_eV": {"r²SCAN": 4.9}}], "main_hops": [{"hop": 1, "between_forms": ["one that isn't listed", "one that isn't listed"], "atoms_that_move_A": [["Si", 1.94], ["Si", 1.19]], "Si_at_the_top": {"height_A": 0.63, "neighbours_A": {"Mo": [2.39, 2.48, 2.67, 2.95], "Si": [2.4, 2.88, 2.89]}, "next_atom_beyond_those_A": 3.04, "Voronoi_volume_A3": 16.4, "Bader_charge_e": -0.07}, "top_over_the_lowest_form_eV": {"r²SCAN": 2.88}}, {"hop": 2, "between_forms": ["C", "D"], "atoms_that_move_A": [["Nb", 2.49], ["Si", 1.75], ["Si", 1.75]], "Nb_at_the_top": {"height_A": 0.94, "neighbours_A": {"Si": [2.32, 2.51, 2.53, 2.63, 2.92], "Mo": [2.73, 2.75, 2.85, 2.98]}, "next_atom_beyond_those_A": 3.18, "Voronoi_volume_A3": 15.8}, "top_over_its_two_ends_eV": {"r²SCAN": [1.39, 0.69]}, "top_over_the_lowest_form_eV": {"r²SCAN": 2.96}}, {"hop": 3, "between_forms": ["E", "F"], "atoms_that_move_A": [["Si", 1.61], ["Si", 1.2]], "Si_at_the_top": {"height_A": 0.47, "neighbours_A": {"Si": [2.33, 2.35, 2.62, 2.75, 2.91], "Mo": [2.41, 2.42, 2.43]}, "next_atom_beyond_those_A": 3.0, "Voronoi_volume_A3": 13.6, "Bader_charge_e": -0.13}, "top_over_its_two_ends_eV": {"r²SCAN": [0.62, 0.45]}, "top_over_the_lowest_form_eV": {"r²SCAN": 3.01}}, {"hop": 4, "between_forms": ["I", "H"], "atoms_that_move_A": [["Nb", 3.37]], "Nb_at_the_top": {"height_A": 0.74, "neighbours_A": {"Mo": [2.35, 2.53, 2.83], "Si": [2.41, 2.66, 2.97]}, "next_atom_beyond_those_A": 2.99, "Voronoi_volume_A3": 17.5, "Bader_charge_e": 0.81}, "top_over_its_two_ends_eV": {"r²SCAN": [1.1, 2.33]}, "top_over_the_lowest_form_eV": {"r²SCAN": 5.24}}, {"hop": 5, "between_forms": ["J", "G"], "atoms_that_move_A": [["Si", 2.5], ["Si", 2.32]], "Si_at_the_top": {"height_A": 2.83, "neighbours_A": {"Mo": [2.32, 2.38, 2.9], "Si": [2.45, 2.5, 2.61, 2.76, 2.82]}, "next_atom_beyond_those_A": 3.21, "Voronoi_volume_A3": 15.4, "Bader_charge_e": 0.11}, "top_over_its_two_ends_eV": {"r²SCAN": [0.5, 2.59]}, "top_over_the_lowest_form_eV": {"r²SCAN": 5.4}}], "lowest_route_along_[1-10]": {"hops_in_a_repeat": 11, "repeat_A": {"[1-10]": 4.53, "[22-1]": 0.0}, "highest_hop": 3, "migration_barrier_eV": {"r²SCAN": 3.01, "PBEsol": 2.86, "RPBE": 2.66}}, "lowest_route_along_[22-1]": {"hops_in_a_repeat": 16, "repeat_A": {"[1-10]": 2.26, "[22-1]": 5.98}, "highest_hop": 5, "migration_barrier_eV": {"r²SCAN": 5.4, "PBEsol": 5.32, "RPBE": 4.96}}}], "result": {"in the perfect crystal": {"migration_barrier_eV": {"r²SCAN": 1.38, "PBEsol": 1.38, "RPBE": 1.29}}, "along [1-10]": {"migration_barrier_eV": {"r²SCAN": 3.01, "PBEsol": 2.86, "RPBE": 2.66}}, "along [22-1]": {"migration_barrier_eV": {"r²SCAN": 5.4, "PBEsol": 5.32, "RPBE": 4.96}}, "segregation_energy_eV_negative_if_bound": {"r²SCAN": -3.76, "PBEsol": -3.79, "RPBE": -3.43}, "easiest_top_over_the_lowest_state_in_the_perfect_crystal_eV": {"r²SCAN": -0.75, "PBEsol": -0.93, "RPBE": -0.77}, "easiest_direction_less_the_perfect_crystal_eV": {"r²SCAN": 1.63, "PBEsol": 1.48, "RPBE": 1.37}, "agreement": "The methods agree on the sign. In r²SCAN, PBEsol and RPBE the migration barrier is higher along the boundary. They span 0.26 eV, or 16% of the largest.", "with_the_segregation_energy_counted": {"about": "That difference plus the segregation energy is the change in the activation energy of the flux that this defect carries, while it's dilute and in equilibrium with the perfect crystal. A strongly bound one soon fills its sites, and then gains less. Another defect may carry more.", "easiest_direction_less_the_perfect_crystal_eV": {"r²SCAN": -2.13, "PBEsol": -2.31, "RPBE": -2.06}, "agreement": "The methods agree on the sign. In r²SCAN, PBEsol and RPBE that flux has a lower activation energy along the boundary. They span 0.25 eV, or 11% of the largest."}, "log10_rates": {"about": "The common logarithm of (kT/h) exp(−E/kT), per second, with that migration barrier as E. The prefactor is assumed, and entropies and correlation are left out, so it may be off by a few powers of ten. It's for a defect that is already there.", "at_100_C": {"easiest direction": {"r²SCAN": -27.8, "PBEsol": -25.7, "RPBE": -23.0, "spread": 4.8}, "perfect crystal": {"r²SCAN": -5.7, "PBEsol": -5.7, "RPBE": -4.5, "spread": 1.2}}, "at_400_C": {"easiest direction": {"r²SCAN": -9.4, "PBEsol": -8.3, "RPBE": -6.8, "spread": 2.6}, "perfect crystal": {"r²SCAN": 2.8, "PBEsol": 2.8, "RPBE": 3.5, "spread": 0.7}}}}, "structures": {"of": "Nb in place of Si, with one Si vacancy, at the boundary, relaxed in r²SCAN", "cell_A": [[6.792, -5.9819, 0.0], [6.792, 5.9819, 0.0], [0.0, 0.0, 24.0344]], "boundary_at_z_A": 12.02, "symbols": "Mo Mo Mo Mo Mo Mo Si Si Si Si Si Si Si Si Si Si Si Si Si Si Si Si Si Si Mo Mo Mo Mo Mo Mo Mo Mo Mo Mo Mo Mo Mo Mo Mo Mo Mo Mo Mo Mo Mo Mo Mo Mo Mo Mo Mo Mo Mo Mo Mo Mo Mo Mo Mo Mo Mo Mo Mo Mo Mo Mo Si Si Si Si Si Si Si Si Si Si Si Si Si Si Si Si Si Si Si Si Si Si Si Si Si Si Si Si Si Si Si Si Si Si Si Si Si Si Si Si Si Si Si Si Si Si Si Si Si Si Si Si Si Si Si Si Si Si Si Si Si Si Si Si Si Si Si Si Si Si Si Si Si Si Si Si Nb", "lowest_form_A": [[0.06, 5.03, 0.49], [-0.24, 0.86, 22.92], [4.58, 5.03, 0.49], [4.29, 0.86, 22.92], [9.11, 5.03, 0.49], [8.82, 0.86, 22.92], [0.8, 2.63, 0.24], [2.66, 1.52, 0.98], [2.45, 4.25, 1.65], [2.05, 0.12, 22.04], [-0.24, 3.44, 22.35], [2.27, 4.42, 23.31], [5.33, 2.63, 0.24], [7.18, 1.52, 0.98], [6.98, 4.25, 1.65], [6.58, 0.12, 22.04], [4.29, 3.44, 22.35], [6.79, 4.42, 23.31], [9.86, 2.63, 0.24], [11.71, 1.52, 0.98], [11.51, 4.25, 1.65], [11.11, 0.12, 22.04], [8.82, 3.44, 22.35], [11.32, 4.42, 23.31], [0.23, 0.78, 2.07], [2.44, 2.52, 3.52], [0.18, 4.23, 5.0], [-2.1, 5.95, 6.48], [2.41, 1.68, 7.98], [0.14, 3.39, 9.45], [2.39, 5.12, 10.95], [2.23, 0.96, 12.52], [2.1, 5.2, 14.08], [-0.15, 3.44, 15.53], [2.1, 1.73, 17.01], [4.35, 0.04, 18.48], [-0.18, 4.33, 19.98], [2.08, 2.62, 21.43], [4.76, 0.78, 2.07], [6.97, 2.52, 3.53], [4.7, 4.23, 5.0], [2.43, 5.95, 6.49], [6.94, 1.68, 7.99], [4.66, 3.4, 9.46], [6.94, 5.17, 10.93], [6.79, 0.79, 12.49], [6.64, 5.2, 14.06], [4.38, 3.42, 15.55], [6.63, 1.74, 16.98], [8.88, 0.04, 18.49], [4.34, 4.32, 19.98], [6.61, 2.63, 21.42], [9.28, 0.78, 2.07], [11.5, 2.52, 3.52], [9.23, 4.23, 5.0], [6.96, 5.94, 6.48], [11.48, 1.67, 7.97], [9.19, 3.38, 9.42], [11.48, 5.16, 10.9], [11.34, 0.95, 12.47], [11.18, 5.15, 14.02], [8.91, 3.44, 15.52], [11.16, 1.74, 17.0], [13.41, 0.04, 18.49], [8.87, 4.32, 19.98], [11.14, 2.63, 21.42], [0.16, 3.35, 2.56], [0.2, 5.94, 3.02], [2.44, 5.09, 4.06], [0.17, 1.66, 4.5], [2.43, 0.81, 5.52], [2.43, 3.38, 5.99], [0.16, 2.52, 7.0], [0.15, 5.11, 7.48], [2.41, 4.25, 8.49], [0.15, 0.81, 8.92], [0.14, 5.89, 10.03], [2.35, 2.58, 10.42], [0.09, 1.62, 11.29], [2.99, 3.36, 12.67], [-0.1, 1.65, 13.7], [2.06, 2.6, 14.65], [2.13, -0.01, 15.0], [-0.16, 0.86, 16.07], [2.12, 4.32, 16.51], [-0.17, 5.18, 17.5], [-0.17, 2.59, 17.99], [2.09, 3.45, 19.02], [2.08, 0.88, 19.49], [-0.19, 1.74, 20.48], [2.07, 5.19, 20.92], [4.69, 3.35, 2.56], [4.72, 5.94, 3.02], [6.97, 5.09, 4.06], [4.7, 1.66, 4.5], [6.96, 0.81, 5.53], [6.96, 3.38, 5.99], [4.69, 2.54, 7.02], [4.69, 5.11, 7.48], [6.94, 4.25, 8.52], [4.68, 0.83, 8.92], [4.66, 5.93, 9.98], [6.92, 2.62, 10.51], [4.65, 1.64, 11.29], [4.93, 4.42, 12.11], [4.54, 1.64, 13.66], [6.65, 2.65, 14.47], [6.65, -0.05, 14.96], [4.38, 0.87, 16.05], [6.63, 4.3, 16.47], [4.37, 5.17, 17.5], [4.37, 2.61, 17.96], [6.61, 3.45, 19.0], [6.61, 0.89, 19.47], [4.34, 1.74, 20.48], [6.59, 5.19, 20.92], [9.22, 3.35, 2.56], [9.25, 5.94, 3.02], [11.5, 5.09, 4.06], [9.23, 1.66, 4.5], [11.49, 0.8, 5.51], [11.49, 3.38, 5.98], [9.21, 2.54, 7.02], [9.2, 5.11, 7.48], [11.45, 4.26, 8.48], [9.19, 0.82, 8.93], [9.2, 5.91, 10.01], [11.51, 2.56, 10.34], [9.04, 1.61, 11.32], [10.58, 3.35, 12.32], [8.65, 4.43, 12.91], [8.91, 1.68, 13.69], [11.23, 2.61, 14.57], [11.16, -0.03, 14.98], [8.9, 0.88, 16.06], [11.16, 4.3, 16.49], [8.88, 5.17, 17.51], [8.88, 2.6, 17.97], [11.14, 3.45, 19.01], [11.14, 0.88, 19.48], [8.87, 1.74, 20.48], [11.12, 5.19, 20.92], [-0.0, 4.08, 12.49]], "top_of_the_easiest_route_A": [[0.06, 5.03, 0.49], [-0.24, 0.86, 22.92], [4.58, 5.03, 0.49], [4.29, 0.86, 22.92], [9.11, 5.03, 0.49], [8.82, 0.86, 22.92], [0.8, 2.63, 0.24], [2.66, 1.52, 0.98], [2.45, 4.25, 1.65], [2.05, 0.12, 22.04], [-0.24, 3.44, 22.35], [2.27, 4.42, 23.31], [5.33, 2.63, 0.24], [7.18, 1.52, 0.98], [6.98, 4.25, 1.65], [6.58, 0.12, 22.04], [4.29, 3.44, 22.35], [6.79, 4.42, 23.31], [9.86, 2.63, 0.24], [11.71, 1.52, 0.98], [11.51, 4.25, 1.65], [11.11, 0.12, 22.04], [8.82, 3.44, 22.35], [11.32, 4.42, 23.31], [0.26, 0.78, 2.06], [2.48, 2.5, 3.51], [0.24, 4.2, 4.99], [-2.02, 5.9, 6.45], [2.5, 1.62, 7.94], [0.23, 3.33, 9.42], [2.5, 5.06, 10.97], [2.42, 0.77, 12.33], [2.03, 5.24, 14.07], [-0.31, 3.54, 15.7], [2.03, 1.77, 17.03], [4.3, 0.07, 18.5], [-0.22, 4.35, 20.01], [2.06, 2.64, 21.44], [4.79, 0.78, 2.06], [7.01, 2.5, 3.51], [4.76, 4.2, 4.99], [2.5, 5.9, 6.48], [7.04, 1.62, 7.94], [4.77, 3.33, 9.42], [7.13, 5.07, 10.89], [6.81, 0.86, 12.47], [6.55, 5.15, 14.04], [4.37, 3.48, 15.53], [6.57, 1.78, 17.01], [8.84, 0.06, 18.5], [4.32, 4.34, 19.99], [6.59, 2.64, 21.44], [9.31, 0.78, 2.06], [11.54, 2.5, 3.51], [9.29, 4.19, 4.98], [7.03, 5.9, 6.46], [11.57, 1.61, 7.95], [9.3, 3.3, 9.35], [11.63, 5.08, 10.86], [11.38, 0.94, 12.53], [11.06, 5.19, 14.07], [8.86, 3.48, 15.52], [11.08, 1.77, 17.06], [13.35, 0.06, 18.49], [8.83, 4.35, 19.99], [11.12, 2.64, 21.45], [0.18, 3.34, 2.56], [0.23, 5.92, 3.0], [2.49, 5.07, 4.05], [0.22, 1.64, 4.48], [2.49, 0.77, 5.5], [2.5, 3.34, 5.97], [0.24, 2.48, 6.98], [0.24, 5.06, 7.46], [2.51, 4.19, 8.49], [0.24, 0.77, 8.93], [0.26, 5.86, 9.97], [2.48, 2.5, 10.39], [0.12, 1.61, 11.36], [0.2, 4.24, 12.12], [2.47, 3.14, 12.8], [2.06, 0.1, 14.94], [-0.26, 0.9, 16.09], [2.05, 4.27, 16.44], [-0.21, 5.23, 17.55], [-0.22, 2.63, 18.04], [2.04, 3.48, 19.01], [2.04, 0.92, 19.46], [-0.21, 1.75, 20.49], [2.05, 5.2, 20.93], [4.71, 3.34, 2.56], [4.76, 5.92, 3.0], [7.02, 5.07, 4.05], [4.75, 1.64, 4.48], [7.03, 0.77, 5.5], [7.03, 3.34, 5.97], [4.77, 2.5, 7.0], [4.77, 5.06, 7.48], [7.03, 4.21, 8.47], [4.77, 0.76, 8.87], [4.79, 5.83, 10.07], [7.12, 2.49, 10.32], [4.64, 1.52, 11.23], [6.08, 3.29, 12.24], [4.3, 4.54, 13.06], [4.43, 1.66, 13.67], [6.65, 2.62, 14.57], [6.56, 0.01, 15.02], [4.26, 0.94, 16.06], [6.56, 4.33, 16.49], [4.29, 5.18, 17.52], [4.29, 2.64, 17.98], [6.57, 3.47, 19.01], [6.57, 0.91, 19.49], [4.31, 1.75, 20.48], [6.57, 5.2, 20.93], [9.24, 3.34, 2.55], [9.29, 5.92, 3.0], [11.55, 5.07, 4.04], [9.28, 1.63, 4.49], [11.55, 0.77, 5.5], [11.56, 3.34, 5.96], [9.3, 2.49, 6.98], [9.29, 5.06, 7.44], [11.56, 4.19, 8.44], [9.32, 0.74, 8.92], [9.32, 5.83, 9.93], [11.54, 2.47, 10.33], [9.19, 1.61, 11.32], [11.2, 3.36, 12.48], [8.82, 4.31, 12.96], [8.95, 1.76, 13.65], [11.24, 2.56, 14.68], [11.1, 0.04, 15.06], [8.83, 0.89, 16.07], [11.06, 4.36, 16.54], [8.82, 5.22, 17.5], [8.83, 2.64, 18.0], [11.09, 3.48, 19.04], [11.1, 0.9, 19.5], [8.84, 1.75, 20.49], [11.1, 5.21, 20.93], [0.46, 2.04, 13.86]]}, "run_times": ["search for forms and paths on the learned potential PET-MAD (143 atoms): 5,882 s on 16 vCPUs (AMD EPYC).", "r²SCAN relaxations of forms, paths and saddles in the DFT code, 13 runs (143 atoms): 12 to 173 s each on one H100.", "force constants on the learned potential PET-MAD, from which DFT's optimiser starts, 11 runs (143 atoms): 35 to 282 s each on 8 vCPUs (AMD EPYC, Intel Xeon).", "search for forms and paths on the learned potential PET-MAD, 12 runs (80 to 143 atoms): 2 to 680 s each on 8 vCPUs (AMD EPYC, Intel Xeon).", "r²SCAN single point, with a search for lower electronic states, in the DFT code, 17 runs (143 to 432 atoms): 26 to 69 s each on one H100.", "PBEsol stresses of the perfect crystal, for its lattice, in the DFT code (3 atoms): 20 s on 16 vCPUs (AMD EPYC).", "PBEsol single point, with a search for lower electronic states, in the DFT code, 7 runs (143 to 432 atoms): 16 to 35 s each on one H100.", "RPBE stresses of the perfect crystal, for its lattice, in the DFT code (3 atoms): 19 s on 16 vCPUs (AMD EPYC).", "RPBE single point, with a search for lower electronic states, in the DFT code, 7 runs (143 to 432 atoms): 16 to 32 s each on one H100.", "r²SCAN single point, with a search for lower electronic states, in the DFT code (144 atoms): 28 s on one H200.", "PBEsol single point, with a search for lower electronic states, in the DFT code (144 atoms): 20 s on one H200.", "RPBE single point, with a search for lower electronic states, in the DFT code (144 atoms): 15 s on one H200.", "r²SCAN relaxations of forms, paths and saddles in the DFT code, 3 runs (80 atoms): 274 to 398 s each on 8 vCPUs (AMD EPYC 9755).", "r²SCAN single point, with a search for lower electronic states, in the DFT code, 6 runs (80 to 81 atoms): 231 to 507 s each on 8 vCPUs (AMD EPYC, AMD EPYC 9755).", "PBEsol single point, with a search for lower electronic states, in the DFT code, 4 runs (80 to 81 atoms): 78 to 174 s each on 8 vCPUs (AMD EPYC, AMD EPYC 9755).", "RPBE single point, with a search for lower electronic states, in the DFT code, 4 runs (80 to 81 atoms): 99 to 164 s each on 8 vCPUs (AMD EPYC, AMD EPYC 9755).", "r²SCAN relaxation (80 atoms): 66 s on 8 vCPUs (AMD EPYC 9755).", "rev-vdW-DF2 stresses of the perfect crystal, for its lattice, in the DFT code (3 atoms): 36 s on 16 vCPUs (Intel Xeon).", "rev-vdW-DF2 single point, with a search for lower electronic states, in the DFT code, 2 runs (80 to 81 atoms): 112 to 131 s each on 8 vCPUs (AMD EPYC, AMD EPYC 9755).", "r²SCAN relaxation (431 atoms): 16 s on one H100.", "rev-vdW-DF2 single point, with a search for lower electronic states, in the DFT code, 2 runs (431 to 432 atoms): 30 to 34 s each on one H100."]}